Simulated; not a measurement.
{"formula": "Mg2Si", "space_group": "Fm-3m", "property": "sound speeds, the Debye temperature, and rough estimates of the thermal conductivity", "method": {"name": "Christoffel's equation for sound, starting from the crystal as relaxed in BEEF-vdW", "program": "VASP 6.6.1", "run_in": "BEEF-vdW", "by_quantity": ["Debye temperature, longitudinal speed of sound, transverse speed of sound: BEEF-vdW, from the elastic constants"], "in_general": "The elastic constants, from strained cells in the ground state's own method, give the speeds and the Debye temperature. Cahill's model gives the conductivity of a glass, and Slack's formula a rough one for the crystal, with no scattering calculated and the anharmonicity guessed from Poisson's ratio. In our test on 51 measured crystals, with r²SCAN's elastic constants, Slack's was typically off by a factor of 2.6, either way. The ground state's own program gives the stresses. Our own scripts fit the elastic constants to them, and apply the published formulas."}, "values": {"longitudinal_sound_speed_of_a_polycrystal_in_km/s": 7.62, "shear_sound_speed_of_a_polycrystal_in_km/s": 4.91, "Debye_mean_of_the_sound_speeds_in_km/s": 5.39, "highest_sound_speed_in_any_direction_in_km/s": 7.64, "lowest_sound_speed_in_any_direction_in_km/s": 4.88, "acoustic_impedance_of_a_polycrystal_in_MRayl": 15.1, "Debye_temperature_from_the_elastic_constants_in_K": 578, "least_lattice_thermal_conductivity_at_300_K_by_Cahill's_model_in_W/(m_K)": 1.04, "lattice_thermal_conductivity_at_300_K_by_Slack's_formula_in_W/(m_K)": 61.5}, "structure": {"cell": {"a": 6.367}, "sites": [["Mg", "8c", 0.25, 0.25, 0.25], ["Si", "4a", 0, 0, 0]], "relaxed_in": "BEEF-vdW", "starting_structure": "a measured one from the Crystallography Open Database"}, "notes_on_the_results": {"notes": ["Sound, from the elastic constants by VASP's BEEF-vdW: in a polycrystal 7.62 km/s lengthwise and 4.91 in shear, from a bulk modulus of 51.2 GPa, a shear modulus of 47.7 GPa and a density of 1.97 g/cm³. Its acoustic impedance is 15.1 MRayl.", "The three waves' speeds in km/s are 7.59, 4.94 and 4.94 along a. Over all directions they range from 4.88 to 7.64.", "Debye temperature: 578 K, from a mean speed of 5.39 km/s, which is over the single crystal's directions and weights the slowest waves most.", "Cahill's model gives 1.04 W/(m K) at 300 K for the conductivity that its lattice would have as a glass, which is roughly the least that it could have.", "Slack's formula gives 62 W/(m K) at 300 K, for 3 atoms in the primitive cell and a Grüneisen parameter of 1.10, which is only guessed from Poisson's ratio, 0.14. No scattering of phonons was calculated."]}, "run_times": {"this_calculation": ["The learned potential PET-OMat, finite-difference Hessian to precondition DFT's relaxation, 2 runs (3 atoms): 8 s each on 4 vCPUs (AMD EPYC).", "VASP, BEEF-vdW relaxation in a fixed cell for the elastic constants, 2 runs (3 atoms, 9×9×9 k-mesh): 45 s (2 steps) and 75 s (3 steps) on 16 vCPUs.", "Together these used 33 vCPU-minutes."]}}